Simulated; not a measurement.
{"formula": "KNiF3", "space_group": "Pm-3m", "property": "the thermal expansion, the Grüneisen parameter, and the volume and bulk modulus when warm", "method": {"name": "quasi-harmonic phonons, starting from the crystal as relaxed in r²SCAN+U (U = 2.4 eV on Ni)", "program": "The DFT code; the learned potential PET-OMat", "settings": {"functional": "PBEsol", "axes": false}, "run_in": "PBEsol", "by_quantity": ["bulk modulus: PBEsol, Reuss's bound at 300 K, on the crystal relaxed again in that", "Grüneisen parameter, linear thermal expansion: PBEsol, quasi-harmonic to first order, at 300 K, on the crystal relaxed again in that", "heat capacity: PBEsol, quasi-harmonic to first order, at constant pressure, with the electrons' part, if any, at 300 K, on the crystal relaxed again in that", "mean linear thermal expansion: PBEsol, quasi-harmonic to first order, on the crystal relaxed again in that"], "in_general": "Phonons at a few wavevectors are calculated with the crystal pulled and pushed, after relaxing it in the chosen functional. Grüneisen's relation gives the expansion, at the volume of 0 K. Further anharmonicity and magnetic disorder are left out. For 50 simple crystals at 300 K, PBEsol and r²SCAN were typically 5–10% off measurement, and one time in ten a quarter off (Adachi, 2009; Corruccini and Gniewek, 1961; others). The DFT code gives the forces and stresses. Our own scripts take the compliance and the phonons by finite differences, and sum over the modes. Learned potentials, on structures that they relaxed, usually guide the choice of wavevectors and swelling.", "caveats": ["Learned potentials only chose its wavevectors and screened its stability.", "Here the full approximation takes each frequency as a straight line in the strain. In our test on seven cubic crystals, a fifth to a third of its rise over the first-order value came from that simplification.", "This first-order formula was chosen here over the full quasi-harmonic one because it matched measured expansions better, and this crystal may have been among those compared."]}, "values": {"mean_linear_thermal_expansion_at_300_K_by_PBEsol_in_10⁻⁶/K": 16.5, "mean_linear_thermal_expansion_from_300_to_1000_K_by_PBEsol_in_10⁻⁶/K": 18.2, "mean_Grüneisen_parameter_at_300_K_by_PBEsol": 1.42, "thermal_pressure_coefficient_at_300_K_by_PBEsol_in_MPa/K": 4.13, "Reuss_bulk_modulus_at_300_K_by_PBEsol_in_GPa": "80.4 (and 87.0 at 0 K without vibrations)", "heat_capacity_at_constant_pressure_at_300_K_by_PBEsol_in_J/(K·mol_of_atoms)": 22.8, "volume_at_300_K_with_vibrations_by_PBEsol_in_Å³_per_atom": "12.83 (and 12.58 without them)", "mean_linear_thermal_expansion_at_300_K_in_the_full_quasi-harmonic_approximation_by_PBEsol_in_10⁻⁶/K": 18.1, "share_of_the_positive_part_of_the_expansion_at_300_K_that_modes_with_a_negative_Grüneisen_parameter_cancel_by_PBEsol_in_%": 2}, "structure": {"cell": {"a": 4.016}, "sites": [["K", "1a", 0, 0, 0], ["Ni", "1b", 0.5, 0.5, 0.5], ["F", "3c", 0, 0.5, 0.5]], "relaxed_in": "r²SCAN+U (U = 2.4 eV on Ni)", "starting_structure": "a measured one from the Crystallography Open Database"}, "notes_on_the_results": {"notes": ["Thermal expansion, quasi-harmonic to first order, in the DFT code with PBEsol, after relaxing the crystal again in that method, to 12.58 Å³ per atom. Its largest moment there is 1.49 μB, where r²SCAN+U gave 1.74. The phonons are frozen waves at 4 special wavevectors, in supercells of up to 30 atoms, with the crystal pulled and pushed by up to 0.8%. The wavevectors were chosen by the learned potential PET-OMat, which gives 17.4 × 10⁻⁶/K for the mean coefficient, on a structure that the potential relaxed and DFT didn't. In our tests such a set typically missed a denser one's mean coefficient by 1%, and one time in ten by 4%.", "At 300 K the mean linear coefficient is 16.5 × 10⁻⁶/K. The mean coefficient is 8.6 at 100 K, 14.2 at 200 K, 17.5 at 400 K, 18.0 at 500 K, 18.5 at 700 K and 18.7 at 1000 K, and averages 18.2 from 300 to 1000 K. By 1300 K its mean length has changed by over 1.7%, beyond which this first-order theory isn't trusted. At face value, and if the crystal stays solid, it gives 18.9 at 1300 K. The modes and the stiffness are kept as at 0 K, so a real crystal's coefficient usually rises further when hot.", "At 300 K the coefficient is the mean Grüneisen parameter, 1.42, times the heat capacity, 2.91 J/(K cm³), over three times the bulk modulus, 83.5 GPa by Reuss's bound, all at the volume that zero-point motion gives at 0 K. The first two multiply to the thermal pressure coefficient, by which the pressure rises at fixed volume: 4.13 MPa/K. The full quasi-harmonic approximation, which lets the crystal soften as it swells, gives 18.1 × 10⁻⁶/K, and in insulators tends to overshoot. Here the full approximation takes each frequency as a straight line in the strain. In our test on seven cubic crystals, a fifth to a third of its rise over the first-order value came from that simplification.", "The lowest third of the modes, at 119 cm⁻¹ on average and with 52% of their kinetic energy on K, have a Grüneisen parameter of 1.58, and add 6.7 × 10⁻⁶/K to the mean coefficient. For the middle third (194 cm⁻¹, 76% on F) those are 0.90 and 3.6, and for the highest (360 cm⁻¹, 72% on F) 1.83 and 6.2. In our test, a finer set of wavevectors typically moved such a parameter by under 0.1, but by up to 0.4, and a frequency by up to 6%. Modes with a negative Grüneisen parameter cancel 2% of what the rest adds.", "Zero-point motion changes the static crystal's volume by +1.02%, and warming to 300 K by a further +0.93%, which makes 12.83 Å³ per atom. That takes the bulk modulus from the static crystal's 87.0 GPa to 80.4. The heat capacity at 300 K is 22.3 J/(K·mol of atoms) at constant volume, and 22.8 at constant pressure.", "The calculated modes' frequencies follow, in cm⁻¹ at the volume of 0 K, with each one's Grüneisen parameter under an even pressure in brackets. At q = (1/6, 1/6, 1/6), which stands for 29.6% of the zone: 2 × 76 (1.68), 122 (1.69), 2 × 143 (2.43), 145 (1.89), 169 (0.64), 2 × 195 (0.73), 2 × 238 (0.36), 278 (0.48), 2 × 410 (2.95), 485 (2.06). At q = (1/2, 1/6, 1/6), which stands for 44.4% of the zone: 110 (1.93), 114 (1.74), 129 (1.38), 129 (1.50), 147 (0.73), 149 (1.37), 168 (1.77), 212 (1.33), 215 (0.77), 219 (0.41), 238 (0.39), 312 (0.86), 372 (2.91), 408 (2.97), 467 (2.12). At q = (1/2, 1/2, 1/6), which stands for 22.2% of the zone: 84 (−1.02), 117 (2.47), 2 × 128 (1.91), 2 × 146 (0.80), 188 (0.66), 2 × 210 (1.11), 248 (0.65), 2 × 290 (1.13), 339 (3.20), 392 (2.91), 466 (2.00). At R, which stands for 3.7% of the zone: 3 × 82 (−1.21), 3 × 132 (1.93), 3 × 237 (0.70), 3 × 275 (1.49), 2 × 339 (3.21), 472 (1.82). Here q is in the reciprocal axes of the conventional cell.", "In DFT the crystal is stable at the wavevectors that were calculated, near the volume that zero-point motion gives it, and hasn't been tested elsewhere. It is stable throughout the zone in the learned potential PET-OMat, on a structure that the potential relaxed and DFT didn't. Left out are defects, melting and other changes of phase, and any anharmonicity beyond the modes' shift with strain. The spins keep their order at 0 K, so what its loss does to the volume, which makes Invar and other magnets shrink, is left out too."], "on_the_method": {"caveats": ["The wavevectors were chosen by the learned potential PET-OMat, which gives 17.4 × 10⁻⁶/K for the mean coefficient, on a structure that the potential relaxed and DFT didn't. In our tests such a set typically missed a denser one's mean coefficient by 1%, and one time in ten by 4%.", "For the middle third (194 cm⁻¹, 76% on F) those are 0.90 and 3.6, and for the highest (360 cm⁻¹, 72% on F) 1.83 and 6.2. In our test, a finer set of wavevectors typically moved such a parameter by under 0.1, but by up to 0.4, and a frequency by up to 6%."]}}, "run_times": {"this_calculation": ["PBEsol single point, 9 runs (10 atoms, spin-polarised): from 3 s to 16 s (both of those: 6×6×6 k-mesh) on 4 vCPUs (AMD EPYC), summing to 46 s.", "PBEsol single point, 15 runs (spin-polarised): from 11 s (10 atoms, 6×6×6 k-mesh) to 44 s (30 atoms, 72 k-points) on 16 vCPUs, summing to 6.7 min.", "PBEsol relaxation (10 atoms, 4×4×4 k-mesh, spin-polarised, 5 steps): 10 s on 4 vCPUs (Intel Xeon).", "The learned potential PET-OMat, relaxation, and quasi-harmonic phonons in supercells (5-atom unit cell): 40 s on 4 vCPUs (AMD EPYC).", "Together these used 1.9 vCPU-hours."]}}